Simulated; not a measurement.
{"formula": "Ca4Hf4O11", "space_group": "Pm", "property": "surface energy and band edges", "of": {"face": "(0 0 1)", "terminations": ["half a plane of O, with CaO at 0.95 Å beneath it as cut", "half a plane of O, with 2 O at 0.56 Å and Ca at 1.44 Å beneath it as cut"]}, "method": {"name": "r²SCAN on a slab", "program": "dft"}, "notes": ["The cut leaves half of one plane on each side, and a face that ends in a whole plane can have very different values.", "The cut breaks 13.5 Ca–O (2.39 to 2.83 Å) and 9.0 Hf–O (2.06 to 2.09 Å) bonds per nm², for the two new faces together.", "The slab's two sides differ, so its energy and stress are their means, and any pair of numbers is in the order of the terminations.", "The slab is bare and stoichiometric. A learned potential (PET-OMat) chose its cut.", "The values leave out spin–orbit coupling."], "caution": "Some of these results are doubtful; see the notes after them.", "structure": {"cell": {"a": 5.575, "b": 7.962, "c": 5.728, "beta": 89.97}, "sites": [["Ca", "1a", 0, 0, 0], ["Ca", "1a", 0.4799, 0, 0.4953], ["Ca", "1b", 0.4967, 0.5, 0.5778], ["Ca", "1b", 0.9656, 0.5, 0.0968], ["Hf", "2c", 0.4896, 0.2503, 0.0442], ["Hf", "2c", 0.989, 0.2503, 0.547], ["O", "1a", 0.5932, 0, 0.0866], ["O", "1a", 0.8892, 0, 0.5868], ["O", "1b", 0.0859, 0.5, 0.5077], ["O", "2c", 0.1902, 0.1968, 0.2475], ["O", "2c", 0.293, 0.1988, 0.7482], ["O", "2c", 0.69, 0.2998, 0.344], ["O", "2c", 0.789, 0.3025, 0.8454]], "relaxed_in": "r²SCAN", "starting_structure": "a calculated one from the Open Quantum Materials Database", "slab": {"atoms": 114, "thickness_A": 17.2, "surface_cell": {"a": 7.96, "b": 11.15, "gamma": 90.0}}}, "values": {"mean_surface_energy_J_per_m2": null, "ionisation_energy_eV": null, "electron_affinity_eV": null}, "ground_state": {"method": "r²SCAN", "program": "dft", "energy_above_hull_meV_per_atom": 68, "magnetic_order": "none"}, "notes_on_the_results": {"notes": ["Those differ slightly, which adds to the error of any difference between the runs, and can by itself fail a check.", "As cut, the slab has an electric field inside, from a polar cut or from charge that passes between its sides, and it wasn't relaxed. Another termination of this face needn't have one. Such a field tilts a slab's levels, and makes its energy depend on its thickness. So its figures are unreliable, and none is given as a value.", "The remaining notes are on the crystal's structure and ground state.", "At its size, the gap in r²SCAN is typically 20 to 40% too narrow, by our tests, and can be under half the real one."], "on_the_method": {"known_error": "None applies, since it gives no value."}}, "run_times": {"this_property": ["The learned potential PET-OMat, first guess at the structure, which DFT may not use (19 atoms): 12 s on 4 vCPUs (AMD EPYC).", "The learned potential PET-OMat, screening and relaxations of candidate slabs, 5 runs (at most 128 atoms): from 2.7 min (1 face) to 13 min (13 faces) on 16 vCPUs (AMD EPYC), summing to 28 min.", "r²SCAN single point, 26 runs: from 15 s (19 atoms, 140 k-points) to 6.2 min (114 atoms, 35 k-points, cell with vacuum) on 16 vCPUs (AMD EPYC), summing to 56 min.", "r²SCAN single point, 7 runs: from 32 s (19 atoms, 150 k-points) to 5.5 min (76 atoms, 16 k-points, cell with vacuum) on 4 vCPUs, summing to 20 min.", "r²SCAN relaxation in a fixed cell (38 atoms, 16 k-points, cell with vacuum, 7 steps): 4.7 min on 4 vCPUs (Intel Xeon Platinum 8124M).", "r²SCAN relaxation in a fixed cell, 3 runs (cell with vacuum): from 73 s (76 atoms, 9 k-points, 10 steps) to 3.0 min (114 atoms, 9 k-points, 8 steps) on 16 vCPUs, summing to 5.5 min.", "r²SCAN single point with band energies, 2 runs (cell with vacuum): 2.6 min (57 atoms, 30 k-points, bands at 38 k-points) and 6.0 min (114 atoms, 16 k-points, bands at 20 k-points) on 16 vCPUs (AMD EPYC).", "r²SCAN single point with band energies, 2 runs (19 atoms, bands at 1 k-point): 23 s (64 k-points) and 27 s (84 k-points) on 4 vCPUs (AMD EPYC).", "HSE06 single point (19 atoms, 64 k-points): 50 s on 16 vCPUs (AMD EPYC).", "HSE06 single point, 2 runs (9 k-points, cell with vacuum): 82 s (38 atoms) and 9.1 min (76 atoms) on 16 vCPUs (AMD EPYC).", "r²SCAN single point, 2 runs (95 atoms, cell with vacuum): 7.6 min (16 k-points) and 18 min (49 k-points) on 16 vCPUs (AMD EPYC).", "Together these used 38 vCPU-hours.", "These runs were for 10 cuts of its faces together."]}}